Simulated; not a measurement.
{"formula": "K3HgNp2O9", "space_group": "P-3m1", "property": "band gap", "method": {"name": "HSE06, without phonons or spin–orbit coupling", "program": "dft", "known_error": "We have no test on such magnets, and in our tests on four magnetic dioxides of actinides HSE06 missed the measured gap by 0.3 eV on average."}, "notes": ["HSE06 with spin–orbit coupling isn't set up here for magnets.", "Spin–orbit coupling, which is left out, splits a partly filled f shell, and may change this gap markedly.", "The remaining notes are on the crystal's structure and ground state.", "A partly filled 5f shell has several states in r²SCAN, and a calculation can end in one that is up to 0.1 eV per atom above the lowest, with another gap and another ranking of the magnetic orders.", "The ground state's moments on neptunium are the spins alone, without the orbital moments that spin–orbit coupling brings. The real moments on neptunium, and their order, may be quite different, or they may vanish.", "r²SCAN can give a metal moments that are too large, or that the real one lacks, and can choose the wrong order."], "caution": "Some of these results are doubtful; see the notes after them.", "values": {"band_gap_eV": 2.08, "gap_type": "direct", "valence_top_at": "A", "conduction_bottom_at": "A", "least_direct_gap_eV": 2.08, "band_gap_with_spin_orbit_eV": null, "sizes_of_the_largest_moments_within_atomic_spheres_μB": {"Np": 0.98}}, "structure": {"cell": {"a": 6.024, "c": 7.444}, "sites": [["K", "1a", 0, 0, 0], ["K", "2d", "1/3", "2/3", 0.3482], ["Hg", "1b", 0, 0, 0.5], ["Np", "2d", "1/3", "2/3", 0.8363], ["O", "3e", 0.5, 0, 0], ["O", "6i", 0.1788, 0.8212, 0.6865]], "relaxed_in": "r²SCAN", "starting_structure": "a calculated one from the Alexandria database"}, "ground_state": {"method": "r²SCAN", "program": "dft", "energy_above_hull_meV_per_atom": 78, "band_gap_eV": 0.0, "band_gap_with_spin_orbit_eV": 0.0, "magnetic_order": "antiferromagnetic"}, "notes_on_the_results": {"notes": ["HSE06's run for the gap ends with other moments than the ground state's: the net moment per formula unit goes from 0.00 to 1.00 μB.", "The structure was relaxed as a metal's, since r²SCAN leaves it no gap.", "The remaining notes are on the crystal's structure and ground state.", "The ground state's Fermi level lies less than 0.1 eV above a gap of about 0.4 eV, with 1 electron between them for every 15 atoms, and less than 0.1 eV below a gap of about 1.4 eV, with 1 hole between them for every 15 atoms. r²SCAN puts the filled 5f levels of neptunium too high and the empty ones too low, which can close a gap. Such salts are usually insulators, so the real crystal may well have a gap."]}, "run_times": {"this_property": ["HSE06 single point with band energies, 2 runs (15 atoms, 100 k-points, spin-polarised): 5.7 min (bands at 4 k-points) and 6.6 min (bands at 5 k-points) on 16 vCPUs (AMD EPYC).", "HSE06 single point with band energies (15 atoms, 100 k-points, bands at 5 k-points, spin-polarised): 4.2 min on 32 vCPUs (Intel Xeon).", "PBEsol+U single point, 2 runs (15 atoms, 18 k-points, spin-polarised): 19 to 21 s each on 4 vCPUs (Intel Xeon).", "PBEsol+U search for the lowest filling of the orbitals (15 atoms, 18 k-points, spin-polarised, light settings): 18 s on 4 vCPUs (Intel Xeon).", "Together these used 5.6 vCPU-hours."]}}